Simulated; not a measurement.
{"material": "amorphous SiO₂/largely crystalline HfO₂ with an oxide layer of 75% Li and 25% Na", "family": "dipole layers between amorphous silica and largely crystalline hafnia", "design": {"dopant": "Li", "codopant": "Na", "share": 25}, "added_cations_1e14_per_cm2": {"Li": 5.44, "Na": 1.81}, "method": "Learned potentials made this structure. NEP89 quenched the two films, and PET-MAD relaxed them, and then, with every mass set to 25 u, melted the middle of the stack at 5000 K, held it at 3200 K for 4.5 ps, cooled it to 1400 K in 9 ps and then to 100 K, and relaxed it. r²SCAN at 500 eV (PAW, Γ point, dipole correction) then relaxed it for up to 12 steps, towards 0.12 eV/Å. Atoms tagged 0 stayed where the potentials put them, and those tagged 2 moved as one body. The undoped stacks' and crystalline oxides' values were calculated beforehand in the DFT code, with the same PAW files. A threshold shift is the vacuum step of a blank, which is the same stack with a layer of HfO₂, less this stack's.", "check_against_measurements": "This method missed its check: for six elements, differences between mean shifts were 0.32 V off, where 0.25 was allowed and predicting no change gives 0.44. That supports a large change's direction, and not its size. The other quantities are unchecked. No measured shift was compared for Li. No measured shift was compared for Na.", "limits": "There is no silicon channel, gate metal or fixed charge, and the layer was put at the interface by hand. The potentials have no explicit long-range electrostatics. PET-MAD's energies favour large dipoles more than r²SCAN's do, so it probably exaggerates differences between layers. The slab's free faces can set its gap. The melt's height is fixed by an assumed volume for each oxide, which the added thickness mostly repeats.", "note": "This is one small glass. Its step scatters from glass to glass by 0.6 to 1.2 V, depending on the layer, so only the mean of many is a prediction. A state's shares are as the DFT code divides it among the atoms, and another division would give other shares.", "zero_of_the_shifts": "The blank only adds HfO₂ to HfO₂, which should shift nothing, yet its vacuum step lies 0.26 ± 0.05 V from that of the stack with no layer, for an unknown cause. So the zero of these shifts is unsure by about that much, and those from the blank were mostly more negative than the measured ones.", "threshold_shift_of_all_cells_V": {"mean": -1.028, "standard_error": 0.078, "cells": 127, "mean_from_the_stack_with_no_layer": -0.762}, "r2SCAN": {"vacuum_step_hafnia_less_silica_eV": -0.286, "slab_gap_eV": 3.419, "highest_filled_state_shares": {"O": 0.94, "Si": 0.05, "Hf": 0.0, "Na": 0.01, "Li": 0.0}, "lowest_empty_state_shares": {"O": 0.63, "Si": 0.32, "Hf": 0.01, "Na": 0.0, "Li": 0.04}, "threshold_shift_V": -1.263, "largest_force_left_eV_per_angstrom": 0.099, "dopants": {"Li": {"effective_coordination_number": 3.23, "oxygen_bond_angstrom": 1.927, "share_of_its_oxygens_on_Si": 0.71, "share_of_its_oxygens_on_Hf": 0.53}, "Na": {"effective_coordination_number": 2.57, "oxygen_bond_angstrom": 2.285, "share_of_its_oxygens_on_Si": 1.0, "share_of_its_oxygens_on_Hf": 0.4}}, "Si_O_Si_bridges": 40, "oxygens_on_one_Si": 16, "O_O_bonds": 0}, "structure_from_the_learned_potentials": {"cell_angstrom": [10.5, 10.5, 28.0], "elements": "O O Si O O O O O O O Si O O O Si Si O O Si Si O O Si Si O O Si O Si Si O Si Si Si Si Si O Si Si O Si O Si O O O O O Si O O O O O O Si O O O O O O O Si O O Si O O O O O Hf O O Hf O O O O O Hf Hf Hf O Hf O O O O Hf O O O Hf O O Hf Hf O O O O O O O Hf O O O Hf Hf Hf O O O O O O O O Hf O O O Hf Hf Hf O Hf O Hf O O Hf O O O O Hf Hf Hf O O O Na Li Li O Li O O Na Li Li Li", "tags": "010111010010110100001001011111000111000000000101000011110111110111111000211212212211112222212211112211211212211121122121221121121222211211221221111111111111", "positions_angstrom": [[8.918, 8.432, 8.481], [3.459, 9.727, 9.957], [9.775, 1.052, 7.247], [7.955, 10.072, 10.21], [9.44, 10.236, 13.274], [5.632, 0.229, 11.116], [4.837, 8.443, 8.079], [10.164, 8.397, 10.542], [6.283, 1.078, 8.695], [0.777, 1.049, 6.66], [6.95, 8.482, 15.195], [5.702, 6.305, 5.65], [0.482, 0.248, 11.012], [4.925, 6.692, 10.052], [7.134, 6.383, 6.523], [2.77, 1.275, 13.58], [3.78, 4.45, 5.396], [2.109, 9.531, 5.535], [1.842, 8.138, 6.376], [5.511, 2.351, 8.049], [8.03, 7.589, 14.355], [2.535, 3.349, 7.349], [4.111, 5.93, 6.046], [8.594, 3.426, 10.56], [6.579, 3.515, 7.826], [3.403, 0.158, 12.505], [0.354, 1.509, 10.071], [3.535, 5.763, 11.955], [0.358, 10.438, 12.604], [8.587, 8.573, 10.094], [4.159, 5.885, 7.67], [8.142, 3.76, 7.548], [2.794, 3.078, 8.918], [0.869, 4.084, 15.511], [2.17, 5.241, 11.205], [0.452, 7.694, 11.781], [8.94, 2.442, 6.948], [2.239, 0.499, 6.233], [9.228, 8.556, 6.89], [8.087, 7.658, 6.121], [5.133, 6.892, 8.513], [8.111, 5.044, 6.523], [3.501, 2.99, 6.085], [4.367, 2.756, 9.118], [4.866, 2.257, 6.575], [3.534, 2.618, 13.518], [2.849, 6.98, 5.727], [8.384, 4.608, 11.58], [3.508, 9.333, 8.408], [3.264, 0.193, 7.514], [6.653, 6.576, 8.065], [2.259, 8.384, 7.945], [7.796, 7.514, 10.973], [1.472, 6.761, 10.862], [1.253, 4.491, 12.213], [4.252, 9.91, 11.397], [0.204, 7.961, 6.433], [2.48, 4.457, 9.787], [7.504, 2.179, 10.694], [5.903, 6.31, 12.559], [6.34, 9.669, 14.348], [8.018, 1.801, 15.136], [8.663, 4.085, 9.059], [6.862, 0.758, 10.196], [4.422, 8.393, 11.971], [10.003, 6.86, 12.766], [4.724, 6.832, 11.646], [1.801, 1.956, 9.503], [10.057, 2.702, 10.839], [9.102, 10.183, 6.638], [2.8, 1.732, 5.302], [9.939, 0.973, 8.867], [0.043, 7.787, 22.271], [5.433, 10.127, 19.094], [10.089, 3.965, 14.52], [7.042, 2.54, 22.273], [1.716, 5.44, 15.145], [1.796, 3.833, 22.645], [3.543, 1.064, 20.884], [3.456, 7.44, 17.328], [0.041, 9.039, 20.687], [3.543, 2.538, 22.271], [7.892, 6.237, 12.7], [10.439, 9.021, 18.516], [1.842, 2.405, 18.373], [8.231, 3.737, 15.44], [8.793, 1.394, 22.698], [3.543, 6.315, 20.886], [7.044, 6.314, 20.885], [8.791, 9.083, 22.645], [8.793, 5.202, 21.173], [9.604, 2.514, 17.232], [0.044, 6.317, 20.882], [1.792, 1.392, 22.696], [1.879, 0.941, 16.763], [6.86, 4.586, 16.859], [2.63, 0.411, 14.967], [0.024, 3.653, 18.567], [3.543, 7.788, 22.273], [5.292, 1.392, 22.697], [0.727, 7.683, 17.324], [0.229, 4.771, 16.908], [0.042, 1.066, 20.885], [1.746, 5.079, 18.975], [8.773, 10.347, 18.915], [5.293, 6.642, 22.697], [5.252, 6.177, 17.26], [7.042, 9.038, 20.689], [0.042, 3.789, 20.691], [7.424, 4.713, 14.049], [7.245, 8.81, 18.623], [8.612, 0.814, 16.827], [7.044, 7.787, 22.272], [1.817, 9.856, 19.017], [1.1, 8.914, 12.668], [5.289, 3.833, 22.646], [8.789, 3.834, 22.647], [5.611, 7.649, 18.556], [7.043, 1.065, 20.886], [5.316, 5.004, 19.052], [8.795, 6.642, 22.698], [5.293, 10.452, 21.172], [8.842, 7.75, 18.778], [3.634, 0.051, 17.25], [3.542, 3.788, 20.688], [3.457, 3.644, 18.611], [6.831, 3.508, 18.588], [1.792, 10.452, 21.17], [7.638, 9.301, 16.58], [5.292, 5.202, 21.173], [5.292, 9.082, 22.646], [8.791, 10.453, 21.172], [7.042, 3.787, 20.69], [3.66, 4.873, 17.016], [3.762, 9.088, 18.547], [1.791, 9.083, 22.644], [0.086, 10.448, 16.918], [8.736, 4.438, 19.06], [3.543, 9.037, 20.688], [0.043, 2.538, 22.273], [1.881, 6.161, 17.091], [1.792, 5.203, 21.173], [1.792, 6.642, 22.698], [7.168, 1.721, 17.771], [5.874, 7.399, 15.805], [4.16, 9.285, 14.624], [0.871, 7.662, 9.228], [0.345, 3.032, 12.733], [1.144, 1.274, 13.154], [5.346, 0.949, 17.764], [4.992, 2.521, 18.575], [1.619, 2.713, 15.775], [4.84, 4.313, 13.464], [0.54, 5.494, 13.541], [9.598, 8.477, 13.993], [7.683, 0.352, 13.735]]}, "structure_after_r2SCAN": {"cell_angstrom": [10.5, 10.5, 28.0], "elements": "O O Si O O O O O O O Si O O O Si Si O O Si Si O O Si Si O O Si O Si Si O Si Si Si Si Si O Si Si O Si O Si O O O O O Si O O O O O O Si O O O O O O O Si O O Si O O O O O Hf O O Hf O O O O O Hf Hf Hf O Hf O O O O Hf O O O Hf O O Hf Hf O O O O O O O Hf O O O Hf Hf Hf O O O O O O O O Hf O O O Hf Hf Hf O Hf O Hf O O Hf O O O O Hf Hf Hf O O O Na Li Li O Li O O Na Li Li Li", "tags": "010111010010110100001001011111000111000000000101000011110111110111111000211212212211112222212211112211211212211121122121221121121222211211221221111111111111", "positions_angstrom": [[8.918, 8.432, 8.481], [3.478, 9.678, 9.969], [9.775, 1.052, 7.247], [7.993, 10.057, 10.207], [9.576, 10.165, 13.326], [5.667, 0.206, 11.083], [4.837, 8.443, 8.079], [10.236, 8.377, 10.52], [6.283, 1.078, 8.695], [0.777, 1.049, 6.66], [7.222, 8.424, 15.284], [5.702, 6.305, 5.65], [0.52, 0.266, 11.042], [5.006, 6.662, 10.058], [7.134, 6.383, 6.523], [2.912, 1.191, 13.617], [3.78, 4.45, 5.396], [2.109, 9.531, 5.535], [1.842, 8.138, 6.376], [5.511, 2.351, 8.049], [8.244, 7.553, 14.356], [2.535, 3.349, 7.349], [4.111, 5.93, 6.046], [8.624, 3.414, 10.555], [6.579, 3.515, 7.826], [3.479, 0.087, 12.503], [0.366, 1.5, 10.07], [3.626, 5.746, 11.95], [0.472, 10.402, 12.626], [8.644, 8.563, 10.105], [4.159, 5.885, 7.67], [8.142, 3.76, 7.548], [2.794, 3.078, 8.918], [1.245, 3.972, 15.562], [2.256, 5.239, 11.195], [0.547, 7.669, 11.748], [8.94, 2.442, 6.948], [2.239, 0.499, 6.233], [9.228, 8.556, 6.89], [8.087, 7.658, 6.121], [5.133, 6.892, 8.513], [8.111, 5.044, 6.523], [3.501, 2.99, 6.085], [4.367, 2.756, 9.118], [4.866, 2.257, 6.575], [3.654, 2.546, 13.513], [2.849, 6.98, 5.727], [8.405, 4.587, 11.578], [3.508, 9.333, 8.408], [3.264, 0.193, 7.514], [6.653, 6.576, 8.065], [2.259, 8.384, 7.945], [7.89, 7.496, 11.007], [1.573, 6.754, 10.822], [1.349, 4.486, 12.206], [4.318, 9.857, 11.386], [0.204, 7.961, 6.433], [2.512, 4.463, 9.768], [7.545, 2.161, 10.676], [6.016, 6.239, 12.587], [6.545, 9.614, 14.491], [8.339, 1.712, 15.239], [8.663, 4.085, 9.059], [6.899, 0.744, 10.181], [4.569, 8.355, 11.969], [10.151, 6.801, 12.75], [4.845, 6.784, 11.66], [1.806, 1.947, 9.486], [10.094, 2.71, 10.832], [9.102, 10.183, 6.638], [2.8, 1.732, 5.302], [9.939, 0.973, 8.867], [0.481, 7.59, 22.338], [5.848, 9.968, 19.139], [10.437, 3.885, 14.596], [7.481, 2.342, 22.34], [2.11, 5.314, 15.178], [2.234, 3.636, 22.712], [3.981, 0.867, 20.951], [3.885, 7.267, 17.463], [0.479, 8.842, 20.754], [3.981, 2.341, 22.338], [8.02, 6.202, 12.738], [10.869, 8.867, 18.575], [2.254, 2.262, 18.438], [8.57, 3.652, 15.48], [9.231, 1.196, 22.765], [3.981, 6.118, 20.953], [7.482, 6.117, 20.952], [9.229, 8.885, 22.712], [9.231, 5.005, 21.24], [9.991, 2.409, 17.286], [0.482, 6.12, 20.949], [2.23, 1.194, 22.763], [2.255, 0.807, 16.842], [7.27, 4.45, 16.937], [2.86, 0.304, 14.992], [0.441, 3.524, 18.622], [3.981, 7.591, 22.34], [5.73, 1.195, 22.764], [1.195, 7.565, 17.369], [0.642, 4.664, 16.973], [0.48, 0.868, 20.952], [2.169, 4.933, 19.034], [9.204, 10.182, 18.983], [5.732, 6.445, 22.764], [5.666, 6.03, 17.349], [7.48, 8.84, 20.756], [0.48, 3.592, 20.758], [7.74, 4.67, 14.121], [7.673, 8.655, 18.686], [9.014, 0.706, 16.907], [7.482, 7.59, 22.339], [2.252, 9.719, 19.086], [1.214, 8.882, 12.624], [5.727, 3.636, 22.713], [9.227, 3.637, 22.714], [6.073, 7.467, 18.651], [7.481, 0.868, 20.952], [5.732, 4.825, 19.124], [9.233, 6.444, 22.765], [5.731, 10.255, 21.239], [9.279, 7.6, 18.783], [4.019, -0.131, 17.251], [3.981, 3.591, 20.754], [3.881, 3.494, 18.671], [7.253, 3.358, 18.663], [2.23, 10.255, 21.237], [7.991, 9.201, 16.628], [5.731, 5.005, 21.24], [5.73, 8.885, 22.713], [9.229, 10.256, 21.239], [7.48, 3.59, 20.756], [4.079, 4.725, 17.067], [4.178, 8.949, 18.605], [2.229, 8.886, 22.71], [0.475, 10.32, 16.999], [9.165, 4.302, 19.134], [3.981, 8.84, 20.755], [0.481, 2.341, 22.34], [2.308, 6.011, 17.153], [2.23, 5.006, 21.24], [2.23, 6.445, 22.764], [7.602, 1.55, 17.927], [6.214, 7.288, 15.903], [4.399, 9.213, 14.706], [0.927, 7.62, 9.215], [0.508, 3.003, 12.778], [1.276, 1.2, 13.225], [5.763, 0.782, 17.786], [5.398, 2.371, 18.551], [1.96, 2.592, 15.861], [4.876, 4.298, 13.571], [0.763, 5.473, 13.622], [9.805, 8.411, 14.0], [7.862, 0.32, 13.88]]}, "run_times": ["melt and quench of 2 cells with the learned potential PET-MAD, 64 runs (156 atoms): 2,222 to 4,991 s each on 4 vCPUs (AMD EPYC, Intel Xeon).", "r²SCAN relaxation, 127 runs (156 atoms): 95 to 758 s each on 16 vCPUs (AMD EPYC, Intel Xeon).", "HSE06 single point, 4 runs (156 atoms): 324 to 595 s each on 16 vCPUs (AMD EPYC, Intel Xeon)."]}